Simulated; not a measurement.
{"formula": "MnC6H2O4N2·2H2O", "space_group": "P-1", "property": "relaxed structure and formation energy", "method": {"name": "r²SCAN+rVV10", "program": "dft", "known_error": "On molecular and organic crystals with hydrogen in our tests, none with a Hubbard U, it put 14 formation energies 0.1 eV per atom below their measured enthalpies, and made volumes 5% too small, on average. Its competing phases and elements may have used one too. Put on one zero, their energies agreed within 0.13 meV per atom in nine of ten, but about one magnetic run in fifty ended in another state."}, "notes": ["The hull is built from a list of measured and predicted phases of these elements, in the same method. Most of those were relaxed by a learned potential and then loosely by DFT, which in a few left the potential's cell as it was.", "In our tests the cohesive energies of 22 transition metals missed by 0.4 eV per atom on average, and a compound carries its elements' errors in proportion.", "The formation energy leaves out zero-point energy, which matters with so much hydrogen.", "An organic compound can lie far above the hull and still keep, since its bonds change only over high barriers.", "A label such as C1 counts that element's sites, in the structure's order.", "The formation energy is relative to antiferromagnetic δ-Mn (lower in r²SCAN+rVV10 than its usual form), graphite, O₂ molecules, N₂ molecules and H₂ molecules.", "Our list of phases has no other structure of this formula, so none was compared.", "Its gap is called direct or indirect in the zone of the magnetic cell, which is twice as large as the crystal's primitive cell and folds its bands.", "Without a U, the gap in r²SCAN+rVV10 of a compound with moments on an open d shell can be several times too narrow.", "r²SCAN+rVV10 can choose the wrong magnetic order, or give one to a crystal that really has none."], "structure": {"cell": {"a": 4.892, "b": 6.432, "c": 7.274, "alpha": 101.4, "beta": 102.89, "gamma": 111.92}, "sites": [["Mn", "1a", 0, 0, 0], ["C", "2i", 0.0946, 0.8747, 0.3823], ["C", "2i", 0.1034, 0.8559, 0.5707], ["C", "2i", 0.216, 0.7414, 0.2531], ["O", "2i", 0.194, 0.7683, 0.0827], ["O", "2i", 0.3339, 0.6225, 0.3245], ["O", "2i", 0.455, 0.2949, 0.1326], ["N", "2i", 0.01, 0.9823, 0.6878], ["H", "2i", 0.193, 0.7423, 0.6275], ["H", "2i", 0.4025, 0.6819, 0.9457], ["H", "2i", 0.4419, 0.4411, 0.1945]], "relaxed_in": "r²SCAN+rVV10", "before_relaxation": {"source": "a measured one from the Crystallography Open Database", "space_group": "P-1", "cell": {"a": 5.025, "b": 6.539, "c": 7.311, "alpha": 101.69, "beta": 102.4, "gamma": 109.68}, "sites": [["Mn", "1a", 0, 0, 0], ["C", "2i", 0.085, 0.877, 0.385], ["C", "2i", 0.113, 0.86, 0.573], ["C", "2i", 0.225, 0.753, 0.251], ["O", "2i", 0.2118, 0.7818, 0.0858], ["O", "2i", 0.3332, 0.6302, 0.3172], ["O", "2i", 0.4261, 0.2791, 0.1131], ["N", "2i", 0.004, 0.977, 0.686], ["H", "2i", 0.161, 0.746, 0.611], ["H", "2i", 0.454, 0.724, 0.954], ["H", "2i", 0.455, 0.416, 0.169]]}}, "values": {"formation_energy_eV_per_atom": -0.753, "energy_above_hull_meV_per_atom": 161, "cohesive_energy_eV_per_atom": 5.06, "band_gap_eV": 0.61, "gap_is_direct": false, "least_direct_gap_eV": 0.63, "density_g_per_cm3": 2.17, "volume_Å3_per_atom": 9.37, "magnetic_order": "antiferromagnetic", "kind_of_order_is_decided_in_this_method": true, "net_moment_μB_per_formula_unit": 0.0, "dimensions_of_bonding": 1, "is_polar": false, "nearest_neighbours_Å": {"O–H": 0.98, "C–H": 1.08, "C–O": 1.24, "C–N": 1.33, "Mn–O": 2.15}, "neighbours": {"Mn": "4 O (2 at 2.15 and 2 at 2.16 Å) and 2 N at 2.26 Å [MnO₄N₂ octahedron, angles 75 to 105°]", "C1": "1 N at 1.34 Å and 2 C at 1.39 and 1.51 Å", "C2": "1 H at 1.08 Å, 1 N at 1.33 Å and 1 C at 1.39 Å (N–C–C 121°)", "C3": "2 O at 1.24 and 1.27 Å (127° apart) and 1 C at 1.51 Å", "O1": "1 C at 1.27 Å and 1 Mn at 2.15 Å (C–O–Mn 119°)", "O2": "1 C at 1.24 Å", "O3": "2 H at 0.98 and 0.99 Å (113° apart) and 1 Mn at 2.16 Å", "N": "2 C at 1.33 and 1.34 Å (118° apart) and 1 Mn at 2.26 Å", "H1": "1 C at 1.08 Å", "H2 and H3": "1 O at 0.98 to 0.99 Å, facing 1 O at 1.67 to 1.73 Å (O–H···O 154 to 160°)"}, "lowest_mixture_of_other_formulas": [{"formula": "NH4HCO3", "space_group": "Pccn", "share_of_atoms": 0.357, "formation_energy_eV_per_atom": -0.965, "structure_is_from": "the Materials Project"}, {"formula": "MnCO3", "space_group": "R-3c", "share_of_atoms": 0.238, "formation_energy_eV_per_atom": -1.782, "structure_is_from": "the Materials Project"}, {"formula": "NH4CH2O2N", "space_group": "Ibam", "share_of_atoms": 0.196, "formation_energy_eV_per_atom": -0.731, "structure_is_from": "the Materials Project"}, {"formula": "C", "share_of_atoms": 0.184}, {"formula": "N2", "space_group": "P4_2/mnm", "share_of_atoms": 0.024, "formation_energy_eV_per_atom": -0.047, "structure_is_from": "the Materials Project"}], "energy_above_that_mixture_meV_per_atom": 161}, "measured": ["Measured at 293 K: a = 5.025 Å, b = 6.539 Å, c = 7.311 Å, α = 101.69°, β = 102.40° and γ = 109.68° (Beobide et al., Inorganic Chemistry, 2006; COD 4332304). The relaxed volume is 6.7% smaller. In the measured cell, the relaxed fractional coordinates put every atom but H within 0.17 Å of its measured place, and every H within 0.30 Å. A measured place of H is often rough, above all where it was found with X-rays, which hardly see H and put it too near the atom that it is bonded to.", "Measured: volume 10.04 Å³/atom (293 K, diffraction)."], "notes_on_the_results": {"notes": ["DFT reaches this structure both by itself and after a learned potential has taken the relaxation's first steps. No distortion of lower symmetry was looked for, except any that an order of spins or orbitals brings, so the crystal may be unstable against one.", "Its volume ends 7% smaller than in the measured structure from which it began. The calculation leaves out thermal and zero-point expansion.", "The strongest bonds, judged by their lengths, form chains, and the shortest contact between those is O–H at 1.67 Å. Between atoms other than H it is O–O at 2.62 Å."]}, "run_times": {"relaxation_and_ground_state": ["The learned potential PET-OMat, first guess at the structure, which DFT may not use (21 atoms): 15 s on 4 vCPUs (AMD EPYC).", "r²SCAN+rVV10 single point, 15 runs (spin-polarised): from 8 s (21 atoms, 45 k-points) to 23 s (42 atoms, 60 k-points, light settings) on 16 vCPUs, summing to 3.2 min.", "r²SCAN+rVV10 relaxation, 6 runs (spin-polarised): from 12 s (21 atoms, 108 k-points, 2 steps) to 37 s (21 atoms, 96 k-points, 13 steps) on 16 vCPUs (AMD EPYC), summing to 2.3 min.", "r²SCAN+rVV10 single point with band energies, 3 runs (42 atoms, 120 k-points, spin-polarised): from 24 s (bands at 15 k-points) to 56 s (bands at 215 k-points) on 16 vCPUs (AMD EPYC), summing to 2.1 min.", "Together these used 2.0 vCPU-hours."]}}